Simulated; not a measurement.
{"formula": "Nb5W2", "space_group": "I4/mmm", "property": "Bader charges", "method": {"name": "r²SCAN, with Bader's analysis of the density", "program": "our DFT code", "known_error": "In our tests on over 100 crystals, our DFT code's and VASP's mean charges of an element differed by 0.01 e in the median, and by about 0.3 e at most, in perchlorates, where our DFT code's match a calculation with all the electrons."}, "notes": ["Sites are numbered by element in the order of the structure's list, and are given only where an element's atoms differ by 0.05 e or more.", "A Bader charge is not an oxidation state: in a salt it's usually smaller, and in an alloy it also counts how the atoms share the space.", "Our own script averages the atoms' charges, and gives any maximum of the density on a bond between two like atoms of a non-metal or metalloid to those atoms.", "Electrons between the atoms, as in an electride, count as an atom's unless the density has a maximum there.", "The values leave out spin–orbit coupling."], "values": {"mean_charges_e": {"Nb": 0.16, "W": -0.4}, "charges_of_unlike_sites_e": {"Nb1": -0.01, "Nb2": 0.39, "Nb3": 0.01}, "mean_basin_volumes_Å3": {"Nb": 16.9, "W": 18.2}}, "structure": {"cell": {"a": 3.246, "c": 22.97}, "sites": [["Nb", "2a", 0, 0, 0], ["Nb", "4e", 0, 0, 0.1459], ["Nb", "4e", 0, 0, 0.4272], ["W", "4e", 0, 0, 0.2833]], "relaxed_in": "r²SCAN", "starting_structure": "a calculated one from the Alexandria database"}, "ground_state": {"method": "r²SCAN", "program": "our DFT code", "energy_above_hull_meV_per_atom": 19, "magnetic_order": "none"}, "run_times": {"this_property": ["Our DFT code, r²SCAN single point with Bader charges (7 atoms, 675 k-points): 25 s on 4 vCPUs (AMD EPYC)."]}}